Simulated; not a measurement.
{"formula": "Ag3TaS4", "space_group": "P-43m", "property": "Raman spectrum", "method": {"name": "harmonic modes at Γ, from force constants by displacements in r²SCAN+rVV10, and Born charges and Raman tensors by perturbation theory in r²SCAN, with Placzek's formula for a powder's areas at 532 nm and 300 K, off resonance", "program": "The DFT code, with our own scripts for the modes, their symmetries and their areas", "known_error": "In our tests on 40 insulators, half of 110 measured Raman lines were met within 1.4%, and nine in ten within 7%; the line of largest area was the one that is measured strongest in 8 of 10 crystals (whose spectra we took from memory), and no efficiency was set against a measured one."}, "notes": ["Strongest means of largest area. Widths aren't calculated, and a narrow line may stand taller.", "Only a few kinds of bond are examined in naming a mode's motion, so it may also stretch others.", "Polar modes are given at their transverse frequencies, with only the Raman area that is scattered within about 15 cm⁻¹ of those. Their longitudinal and oblique waves scatter at other frequencies, and are left out of the lines, the total and the shares.", "The values leave out spin–orbit coupling.", "The remaining notes are on the crystal's structure and ground state.", "r²SCAN+rVV10 puts Cu's and Ag's filled d levels too high, so such a compound's gap is typically 0.6 to 1.1 eV too narrow, and can close."], "caution": "Some of these results are doubtful; see the notes after them.", "structure": {"cell": {"a": 6.015}, "sites": [["Ag", "3c", 0, 0.5, 0.5], ["Ta", "1b", 0.5, 0.5, 0.5], ["S", "4e", 0.2762, 0.2762, 0.2762]], "relaxed_in": "r²SCAN+rVV10", "starting_structure": "a calculated one, made by putting other elements into a structure from the Materials Project or the Crystallography Open Database and relaxing it with the learned potential PET-OMat"}, "values": {"lines_allowed_by_symmetry": 6, "strongest_line_cm-1": 274, "strongest_line_percent_of_area": 45, "strongest_line_efficiency_1e-9_per_cm_per_sr": 910, "total_efficiency_1e-9_per_cm_per_sr": 2000, "lines": [{"frequency_cm-1": 94, "symmetry": "T2", "area_percent_of_strongest": 49, "kinetic_energy_and_motion": "Ag 73%, Ta 24%"}, {"frequency_cm-1": 124, "symmetry": "T2", "area_percent_of_strongest": 5, "kinetic_energy_and_motion": "Ag 65%, Ta 25%"}, {"frequency_cm-1": 259, "symmetry": "T2", "area_percent_of_strongest": 1, "kinetic_energy_and_motion": "S 86%"}, {"frequency_cm-1": 274, "symmetry": "E", "area_percent_of_strongest": 100, "kinetic_energy_and_motion": "S 100%"}, {"frequency_cm-1": 373, "symmetry": "T2", "area_percent_of_strongest": "<1", "kinetic_energy_and_motion": "S 80%, Ta 18%; stretches Ta–S"}, {"frequency_cm-1": 397, "symmetry": "A1", "area_percent_of_strongest": 65, "kinetic_energy_and_motion": "S 100%; stretches Ta–S"}], "optical_modes_by_where_symmetry_allows_them": {"Raman": "A1 + E", "Raman and infrared": "4T2", "neither Raman nor infrared": "2T1"}, "mean_electronic_permittivity": 4.56}, "ground_state": {"method": "r²SCAN+rVV10", "program": "dft", "energy_above_hull_meV_per_atom": 34, "magnetic_order": "none"}, "notes_on_the_results": {"notes": ["The line at 397 cm⁻¹ is 65% as strong as the strongest, so the calculation's error could make them change places.", "With a least direct gap of only 2.56 eV in r²SCAN+rVV10, the Raman strengths are rough, and in our test a gap of 1.2 eV gave ZnO the wrong strongest line. They grow fast as a gap narrows, so any error in the gap shows in them, and a laser of 2.33 eV that is near the real gap, or above it, gives other strengths, by resonance.", "In its harmonic spectrum, by frozen waves, a mode at Γ or on the zone's boundary is too soft, beside the calculation's noise, to be sure of its frequency or that it's real."]}, "run_times": {"this_property": ["r²SCAN+rVV10 finite-difference Γ-point phonons with their ground state (8 atoms, 5×5×5 k-mesh): 33 s on 16 vCPUs (AMD EPYC).", "r²SCAN DFPT permittivity and Born charges with their ground state (8 atoms, 5×5×5 k-mesh, further k-points of its own for the field's response): 20 s on 4 vCPUs (AMD EPYC).", "r²SCAN DFPT Raman tensors and χ⁽²⁾ with their ground state (8 atoms, 4×4×4 k-mesh, further k-points of its own for the field's response): 21 s on 16 vCPUs (AMD EPYC).", "Together these used 16 vCPU-minutes."]}}